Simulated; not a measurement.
{"material": "P6₃/mmc Ru(10-11) on I4/mcm Ta₂Ni(110)", "family": "joints between two conductors", "design": {"substrate": "Ta2Ni", "film": "Ru", "fit": 1}, "method": "One abrupt interface between two stoichiometric slabs in vacuum, at 0 K, with the film strained to the substrate. Indices are on the axes of each space group's standard setting. Each crystal was relaxed beforehand in r²SCAN+rVV10 in VASP. The learned potential PET-MAD ranked its faces and endings, and with D3 chose the arrangement, and but for magnetic metals and some other magnets set the film's thinning and inner displacements and each slab's far face, which DFT holds as they are. r²SCAN+rVV10 in our DFT code (PAW, 480 eV, dipole correction) relaxed up to 6 Å on each side of the interface, and the same atoms of each slab alone, for up to three pairs of endings. The values are those of the pair with the highest work of separation less the cost of its two cuts, which is the potential's less what the bare slabs gain in DFT.", "check_against_measurements": {"summary": "The works were compared with published values for 30 pairs. The 6 pairs of solid elements, whose values rest on estimated surface energies, were 0.27 J/m² off (root mean square), but the 24 of a metal on a carbide, nitride or boride, mostly measured as liquid drops and then raised by 28% (the median by which the solid metals' calculated surface energies exceed their liquids' measured surface tensions), were 1.3 J/m² too high on average, and their differences hardly beat predicting none (1.15 against 1.26 J/m²). The work functions of 41 faces, nearly all of elements, were 0.31 eV off, and 0.11 eV too low on average. Works between other compounds, and the distance, are unchecked. About a fifth of the library was added after this comparison: most of its magnets, ordered alloys and semimetals, every crystal of over 24 atoms, and those with Pr, Nd or a noble gas.", "properties": {"work of separation": {"bar": "missed, with an error in a change of 1.18 J/m², against a bar of 0.45 and 1.44 for predicting no change", "least_change_taken_as_resolved": "1.45 J/m²"}, "contact potential": {"bar": "missed, with an error in a change of 0.41 eV, against a bar of 0.30 and 0.82 for predicting no change", "least_change_taken_as_resolved": "0.45 eV"}}}, "warnings": ["Nothing tests how far the two crystals would react in time, or whether this interface could be grown. Other faces, endings or oxygen contents can give very different values."], "substrate": {"formula": "Ta2Ni", "space_group": "I4/mcm", "lattice_lengths_A": [6.167, 6.167, 4.831], "face": "(110)", "cells_in_the_ending": 1, "outer_planes_before_relaxing": "Ta₂, Ta at 1.4 Å, Ni₂ at 2.2 Å, Ta at 3.0 Å", "on_the_relaxed_bare_face": "each element's outermost atom lies at a depth of 0.0 Å for Ta and 2.1 Å for Ni", "bare_work_function_eV": 3.96}, "film": {"formula": "Ru", "space_group": "P6_3/mmc", "lattice_lengths_A": [2.699, 2.699, 4.267], "face": "(10-11)", "cells_in_the_ending": 1, "outer_planes_before_relaxing": "Ru, Ru at 0.3 Å, Ru at 2.1 Å, Ru at 2.4 Å", "note": "The lattice lengths are the unstrained crystal's, and the bare levels the strained film's.", "bare_work_function_eV": 5.09}, "fit": "5 cells of Ru(10-11) on 3 of Ta₂Ni(110), with [11-2-3] along [1-1-1], in 63.2 Å² and 114 atoms; the film is strained by +0.6% and −4.3% in the plane and +1.5% along its normal", "values": {"work_of_separation_J_per_m2": 6.12, "shortest_distance_across_A": 2.44, "contact_potential_eV": 1.13}, "standard_errors": {}, "definitions": {"work_of_separation_J_per_m2": "The energy to part the interface into two relaxed slabs, with the film still strained.", "shortest_distance_across_A": "The shortest distance between an atom of the substrate and one of the film.", "contact_potential_eV": "The film's work function less the substrate's, on the bare faces that join."}, "search": ["the learned potential PET-MAD, with D3's dispersion, relaxed 30 placings of 3 pairs of endings, and has a work of separation of 6.25 J/m² for this one", "Ta₂Ni ends, before relaxing and in one cell of its face, in Ta₂, Ta at 1.4 Å, Ni₂ at 2.2 Å, Ta at 3.0 Å", "Ru ends, before relaxing and in one cell of its face, in Ru, Ru at 0.3 Å, Ru at 2.1 Å, Ru at 2.4 Å"], "other_endings": ["in the same DFT with Ta₂Ni ending in Ta, Ni₂ at 0.8 Å, Ta at 1.6 Å, Ta₂ at 3.0 Å, which ranks 0.98 J/m² behind: contact potential +1.08 eV and work of separation 5.12 J/m², with a bare work function of 4.01 eV for Ta₂Ni and Ru–Ni nearest across (its joined cell's furthest atom, of Ru, moved 0.78 Å)", "in the same DFT with Ta₂Ni ending in Ni₂, Ta at 0.8 Å, Ta₂ at 2.2 Å, which ranks 1.05 J/m² behind: contact potential +0.63 eV and work of separation 5.22 J/m², with a bare work function of 4.46 eV for Ta₂Ni and Ru–Ni nearest across (its joined cell's furthest atom, of Ni, moved 2.42 Å; less sure, for a rearranged joined cell and a rearranged bare slab)"], "bonding": "shortest distance across 2.44 Å (Ru–Ta, the film's atom first); contacts within 1.17 times their covalent radii and 0.7 Å of both atoms' shortest: Ru–Ta 38.0 per nm² at 2.44–3.34 Å", "structure": {"cell_A": [[-2.416, 4.36, 0.0], [-12.078, -4.36, 0.0], [0.0, 0.0, 38.4]], "symbols": "Ta Ni Ni Ta Ta Ta Ta Ni Ni Ta Ta Ta Ta Ni Ni Ta Ta Ta Ta Ni Ni Ta Ta Ta Ta Ni Ni Ta Ta Ta Ta Ni Ni Ta Ta Ta Ta Ni Ni Ta Ta Ta Ta Ni Ni Ta Ta Ta Ta Ni Ni Ta Ta Ta Ru Ru Ru Ru Ru Ru Ru Ru Ru Ru Ru Ru Ru Ru Ru Ru Ru Ru Ru Ru Ru Ru Ru Ru Ru Ru Ru Ru Ru Ru Ru Ru Ru Ru Ru Ru Ru Ru Ru Ru Ru Ru Ru Ru Ru Ru Ru Ru Ru Ru Ru Ru Ru Ru Ru Ru Ru Ru Ru Ru", "substrate_atoms": 54, "positions_from_the_learned_potential_A": [[-7.25, 2.18, 7.35], [-1.21, 0.0, 7.8], [-3.63, 0.0, 7.8], [-4.83, 2.18, 8.68], [-4.84, -0.79, 10.02], [-7.25, 0.8, 10.01], [-4.83, 2.18, 11.39], [-3.62, -0.0, 12.16], [-1.21, -0.0, 12.16], [-7.25, 2.18, 12.96], [-2.41, -0.79, 14.35], [-4.82, 0.81, 14.33], [-7.26, 2.24, 15.72], [-1.18, -0.05, 16.52], [-3.64, -0.01, 16.54], [-4.83, 2.18, 17.53], [-4.99, -0.69, 18.66], [-7.39, 0.92, 18.4], [-2.42, 2.18, 7.35], [-10.87, 0.0, 7.8], [-13.29, 0.0, 7.8], [-12.08, -2.18, 8.68], [-2.42, 3.57, 10.02], [-2.42, 0.8, 10.01], [-12.08, -2.18, 11.39], [-13.29, -0.0, 12.16], [-10.87, -0.0, 12.16], [-2.42, 2.18, 12.96], [-12.08, -0.83, 14.32], [-12.08, -3.58, 14.33], [-2.4, 2.14, 15.75], [-10.88, -0.01, 16.43], [-13.25, -0.04, 16.48], [-12.02, -2.27, 17.49], [-2.25, 3.44, 18.54], [-2.42, 0.68, 18.58], [-9.67, -2.18, 7.35], [-6.04, 0.0, 7.8], [-8.46, 0.0, 7.8], [-7.25, -2.18, 8.68], [-9.67, -0.79, 10.02], [-12.08, 0.8, 10.01], [-7.25, -2.18, 11.39], [-8.45, -0.0, 12.16], [-6.04, -0.0, 12.16], [-9.66, -2.18, 12.96], [-7.24, -0.79, 14.3], [-9.68, 0.82, 14.3], [-9.68, -2.2, 15.72], [-6.06, 0.06, 16.46], [-8.48, 0.03, 16.38], [-7.3, -2.11, 17.38], [-9.68, -0.8, 18.43], [-12.0, 0.76, 18.59], [-9.49, 0.01, 31.05], [-8.92, -2.49, 30.79], [-9.29, 1.67, 29.07], [-8.7, -0.82, 28.77], [-8.63, -2.75, 26.99], [-10.45, -0.89, 26.67], [-8.44, -1.07, 24.93], [-10.25, 0.79, 24.61], [-10.21, -1.12, 22.85], [-7.65, -1.94, 22.59], [-9.95, 0.56, 20.75], [-9.37, -1.98, 20.62], [-11.42, -1.73, 31.05], [-13.27, 0.13, 30.79], [-11.22, -0.07, 29.07], [-10.64, -2.57, 28.77], [-12.97, -0.13, 26.99], [-12.38, -2.63, 26.67], [-10.37, -2.81, 24.93], [-12.19, -0.94, 24.62], [-12.14, -2.83, 22.88], [-12.03, 0.69, 22.49], [-11.93, -1.18, 20.56], [-11.41, -3.64, 20.48], [-1.28, 0.89, 31.05], [-3.12, 2.74, 30.79], [-13.16, -1.82, 29.07], [-0.49, 0.05, 28.77], [-2.83, 2.48, 26.99], [-2.23, -0.02, 26.67], [-2.65, 4.18, 24.91], [-2.06, 1.68, 24.6], [-1.97, -0.25, 22.9], [-1.88, 3.4, 22.48], [-1.79, 1.44, 20.87], [-3.71, 3.25, 20.54], [-3.21, -0.86, 31.05], [-5.05, 1.0, 30.79], [-3.01, 0.8, 29.07], [-4.84, 2.66, 28.77], [-4.76, 0.74, 26.99], [-6.58, 2.6, 26.67], [-4.57, 2.41, 24.96], [-3.97, -0.09, 24.61], [-6.32, 2.34, 22.82], [-3.79, 1.6, 22.57], [-3.73, -0.31, 20.86], [-5.5, 1.54, 20.19], [-7.56, 1.76, 31.05], [-6.98, -0.74, 30.79], [-4.94, -0.94, 29.07], [-6.77, 0.92, 28.77], [-6.69, -1.0, 26.99], [-8.51, 0.86, 26.67], [-6.5, 0.67, 24.93], [-5.9, -1.83, 24.59], [-8.23, 0.56, 22.86], [-5.73, -0.15, 22.5], [-7.97, 2.17, 20.83], [-7.4, -0.43, 20.46]], "relaxed_positions_A": [[-7.25, 2.18, 7.35], [-1.21, 0.0, 7.8], [-3.63, 0.0, 7.8], [-4.83, 2.18, 8.68], [-4.84, -0.79, 10.02], [-7.25, 0.8, 10.01], [-4.83, 2.18, 11.39], [-3.62, 0.0, 12.16], [-1.21, 0.0, 12.16], [-7.25, 2.18, 12.96], [-2.42, -0.79, 14.35], [-4.81, 0.8, 14.35], [-7.27, 2.23, 15.75], [-1.18, -0.06, 16.52], [-3.63, -0.01, 16.59], [-4.83, 2.18, 17.59], [-5.0, -0.67, 18.72], [-7.41, 0.93, 18.45], [-2.42, 2.18, 7.35], [-10.87, 0.0, 7.8], [-13.29, 0.0, 7.8], [-12.08, -2.18, 8.68], [-2.42, 3.57, 10.02], [-2.42, 0.8, 10.01], [-12.08, -2.18, 11.39], [-13.29, 0.0, 12.16], [-10.87, 0.0, 12.16], [-2.42, 2.18, 12.96], [-12.08, -0.82, 14.32], [-12.07, -3.59, 14.34], [-2.4, 2.14, 15.77], [-10.87, -0.02, 16.46], [-13.25, -0.03, 16.49], [-12.03, -2.27, 17.49], [-2.26, 3.45, 18.55], [-2.38, 0.69, 18.65], [-9.67, -2.18, 7.35], [-6.04, 0.0, 7.8], [-8.46, 0.0, 7.8], [-7.25, -2.18, 8.68], [-9.67, -0.79, 10.02], [-12.08, 0.8, 10.01], [-7.25, -2.18, 11.39], [-8.45, 0.0, 12.16], [-6.04, 0.0, 12.16], [-9.66, -2.18, 12.96], [-7.24, -0.78, 14.31], [-9.68, 0.81, 14.3], [-9.67, -2.21, 15.73], [-6.06, 0.05, 16.49], [-8.48, 0.02, 16.41], [-7.3, -2.11, 17.4], [-9.67, -0.83, 18.49], [-11.99, 0.74, 18.64], [-9.48, 0.03, 31.11], [-8.91, -2.48, 30.85], [-9.28, 1.68, 29.12], [-8.7, -0.81, 28.83], [-8.62, -2.74, 27.05], [-10.44, -0.88, 26.73], [-8.43, -1.06, 25.0], [-10.24, 0.8, 24.66], [-10.21, -1.1, 22.91], [-7.64, -1.92, 22.64], [-9.96, 0.6, 20.77], [-9.36, -1.94, 20.67], [-11.42, -1.72, 31.11], [-13.26, 0.14, 30.85], [-11.22, -0.06, 29.12], [-10.63, -2.56, 28.83], [-12.97, -0.12, 27.05], [-12.37, -2.62, 26.73], [-10.37, -2.79, 24.99], [-12.19, -0.92, 24.67], [-12.13, -2.82, 22.94], [-12.02, 0.71, 22.55], [-11.92, -1.14, 20.62], [-11.42, -3.61, 20.5], [-1.27, 0.9, 31.11], [-3.11, 2.76, 30.85], [-13.15, -1.8, 29.12], [-0.48, 0.06, 28.83], [-2.82, 2.5, 27.05], [-2.23, -0.0, 26.73], [-2.64, 4.2, 24.97], [-2.06, 1.7, 24.66], [-1.97, -0.24, 22.94], [-1.88, 3.42, 22.53], [-1.78, 1.47, 20.92], [-3.68, 3.25, 20.56], [-3.2, -0.85, 31.11], [-5.05, 1.01, 30.85], [-3.0, 0.81, 29.12], [-4.83, 2.68, 28.83], [-4.76, 0.75, 27.05], [-6.58, 2.61, 26.73], [-4.56, 2.42, 25.02], [-3.96, -0.08, 24.68], [-6.32, 2.36, 22.88], [-3.8, 1.62, 22.63], [-3.73, -0.29, 20.91], [-5.51, 1.57, 20.2], [-7.55, 1.77, 31.11], [-6.98, -0.73, 30.85], [-4.94, -0.93, 29.12], [-6.77, 0.93, 28.83], [-6.69, -0.99, 27.05], [-8.51, 0.87, 26.73], [-6.5, 0.68, 24.98], [-5.9, -1.81, 24.66], [-8.22, 0.58, 22.92], [-5.72, -0.14, 22.57], [-7.97, 2.21, 20.87], [-7.4, -0.38, 20.5]], "largest_force_eV_per_A": 0.07}, "run_times": ["structure search with the learned potential PET-MAD and D3 (114 atoms): 221 s on 16 vCPUs (AMD EPYC).", "r²SCAN+rVV10 relaxation of a slab in our DFT code, 7 runs (54 to 114 atoms): 76 to 576 s each on 16 vCPUs (AMD EPYC, Intel Xeon).", "r²SCAN+rVV10 single point of a slab in our DFT code, 3 runs (114 atoms): 267 to 325 s each on 60 vCPUs (Intel Xeon).", "r²SCAN+rVV10 single point of a slab in our DFT code, 4 runs (54 to 60 atoms): 90 to 124 s each on 16 vCPUs (AMD EPYC, Intel Xeon)."]}